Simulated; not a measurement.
{"formula": "Ca2RhAu", "space_group": "P4/mmm", "property": "Mössbauer parameters", "of": {"nucleus": "197Au"}, "method": {"name": "r²SCAN", "program": "dft", "known_error": "Those of linear gold(I) were 11 to 38% too small, and those of square-planar gold(III) up to 1.9 mm/s off, most of all where the measured one is near zero."}, "notes": ["Spin–orbit coupling is left out, which can move the gradients at and beside Au. In our tests it moved some heavy elements' by next to nothing, and Bi's in Bi₂Se₃ by over half.", "The line was fitted to shifts from −1.47 to +2.45 mm/s, so one outside that range may be further off."], "structure": {"cell": {"a": 5.008, "c": 3.428}, "sites": [["Ca", "2e", 0, 0.5, 0.5], ["Rh", "1a", 0, 0, 0], ["Au", "1c", 0.5, 0.5, 0]], "relaxed_in": "r²SCAN", "starting_structure": "a calculated one from the Alexandria database"}, "values": {"sites": {"Au": {"isomer_shift_mm_per_s": null, "quadrupole_splitting_mm_per_s": 1.01, "Vzz_1e21_V_per_m2": 9.52, "asymmetry": 0, "Vzz_axis": "along c"}}}, "ground_state": {"method": "r²SCAN", "program": "dft", "energy_above_hull_meV_per_atom": 80, "magnetic_order": "none"}, "notes_on_the_results": {"notes": ["The parameters are for atoms at rest. Velocities are for the γ ray of 77.3 keV. The splitting has the sign of eQVzz, for the ground level's tabulated quadrupole moment Q of +547 mb (Stone, IAEA, INDC(NDS)-0833, 2021).", "At Au the isomer shift comes out as +7.21 mm/s.", "By Löwdin's projections in the DFT code, Au's d orbitals hold 9.69 electrons, and dxy + dx²−y² − (dxz + dyz)/2 − dz² is −0.01, with z along the axis of Vzz. These counts move charge from anions to cations, so they compare only between sites with like neighbours, and to about 0.03 electron. A positive imbalance makes Vzz more positive, but uneven p orbitals, which aren't counted, often outweigh it.", "The isomer shift is against a source in Pt, from the density at the nucleus by a straight line that is fitted to the measured shifts of 12 sites. It misses those by nearly a fifth of their range, so the shift isn't given as a value."]}, "run_times": {"this_property": ["r²SCAN single point with electric field gradients (4 atoms, 11,132 k-points): 89 s on 4 vCPUs (Intel Xeon).", "r²SCAN single point with electric field gradients on a coarser k-mesh as a check (4 atoms, 4,352 k-points): 26 s on 4 vCPUs (Intel Xeon).", "r²SCAN single point (4 atoms, 2,420 k-points): 30 s on 4 vCPUs (Intel Xeon).", "Together these used 9.7 vCPU-minutes."]}}